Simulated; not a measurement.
{"formula": "BaAuI6", "space_group": "P-1", "property": "electric field gradients and quadrupole couplings", "method": {"name": "r²SCAN+rVV10", "program": "dft", "known_error": "These runs use's own PAW data, which differ from the ground state's."}, "notes": ["The gradients are for atoms at rest. Vzz is the tensor's principal value of largest size. A coupling is the size of eQVzz/h, for the isotope's tabulated quadrupole moment Q (Stone, IAEA, INDC(NDS)-0833, 2021). A site's number counts its element's sites in the structure's order.", "Spin–orbit coupling is left out, which can move the gradients at and beside Au and I. In our tests it moved some heavy elements' by next to nothing, and Bi's in Bi₂Se₃ by over half."], "caution": "Some of these results are doubtful; see the notes after them.", "structure": {"cell": {"a": 6.532, "b": 6.467, "c": 8.372, "alpha": 73.47, "beta": 73.39, "gamma": 90.36}, "sites": [["Ba", "1a", 0, 0, 0], ["Au", "1f", 0.5, 0, 0.5], ["I", "2i", 0.174, 0.2424, 0.5337], ["I", "2i", 0.2482, 0.5062, -0.0016], ["I", "2i", 0.428, 0.8947, 0.2362]], "relaxed_in": "r²SCAN+rVV10", "starting_structure": "a calculated one from the Alexandria database"}, "values": {"sites": {"Ba": {"Vzz_1e21_V_per_m2": 3.05, "asymmetry": 0.92, "isotope": "137Ba", "quadrupole_coupling_size_MHz": 17.4, "highest_NQR_line_MHz": 9.87}, "Au": {"Vzz_1e21_V_per_m2": 10.2, "asymmetry": 0.45, "Vzz_axis": "at 88° to its shortest bond (to I)", "isotope": "197Au", "quadrupole_coupling_size_MHz": 135, "highest_NQR_line_MHz": 69.9}, "I1": {"Vzz_1e21_V_per_m2": 86.6, "asymmetry": 0.24, "isotope": "127I", "quadrupole_coupling_size_MHz": 1440, "highest_NQR_line_MHz": 427}, "I2": {"Vzz_1e21_V_per_m2": 69.0, "asymmetry": 0.34, "isotope": "127I", "quadrupole_coupling_size_MHz": 1148, "highest_NQR_line_MHz": 337}, "I3": {"Vzz_1e21_V_per_m2": 82.4, "asymmetry": 0.26, "isotope": "127I", "quadrupole_coupling_size_MHz": 1370, "highest_NQR_line_MHz": 406}}}, "ground_state": {"method": "r²SCAN+rVV10", "program": "dft", "energy_above_hull_meV_per_atom": 66, "magnetic_order": "none"}, "notes_on_the_results": {"notes": ["By Löwdin's projections in the DFT code, Au's d orbitals hold 9.52 electrons, and dxy + dx²−y² − (dxz + dyz)/2 − dz² is −0.38, with z along the axis of Vzz. These counts move charge from anions to cations, so they compare only between sites with like neighbours, and to about 0.03 electron. A positive imbalance makes Vzz more positive, but uneven p orbitals, which aren't counted, often outweigh it.", "The gradient at Au is less sure than the known error says. Those of linear gold(I) were 11 to 38% too small, and those of square-planar gold(III) up to 1.9 mm/s off, most of all where the measured one is near zero.", "At Ba, I1, I2 and I3, a coarser mesh of k-points may change the gradient by up to a quarter, or by 0.04 × 10²¹ V/m² where it is small.", "Where the asymmetry is near 1, Vzz's sign and axis say little.", "The remaining notes are on the crystal's structure and ground state.", "The crystal's relaxation moved far from the starting structure.", "In our runs, under 1% of the halogen-rich crystals that began from a measured structure were metals without moments. So the real crystal may distort, split its valences or take moments, and have a gap, though HSE06 seldom opened one in such a metal's own structure."]}, "run_times": {"this_property": ["r²SCAN+rVV10 single point with electric field gradients (8 atoms, 1,386 k-points): 4.2 min on 16 vCPUs (Intel Xeon).", "r²SCAN+rVV10 single point with electric field gradients on a coarser k-mesh as a check (8 atoms, 630 k-points): 68 s on 16 vCPUs (Intel Xeon).", "r²SCAN+rVV10 single point (8 atoms, 330 k-points): 45 s on 16 vCPUs (Intel Xeon).", "Together these used 97 vCPU-minutes."]}}